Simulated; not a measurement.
{"formula": "Sc6Zn2CN", "space_group": "Fm-3m", "property": "electric field gradients and quadrupole couplings", "method": {"name": "r²SCAN", "program": "dft", "known_error": "In our tests on 74 crystals, none a known magnet or with a U, 83 quadrupole couplings lay typically 10% from the measured ones, but small ones can be far off, and in four salts with nearly degenerate d orbitals Fe's Mössbauer splittings were mostly 1.6 to 3 times too large."}, "notes": ["The gradients are for atoms at rest. Vzz is the tensor's principal value of largest size. A coupling is the size of eQVzz/h, for the isotope's tabulated quadrupole moment Q (Stone, IAEA, INDC(NDS)-0833, 2021).", "The gradients are those of the magnetic state, whose order, uneven filling of the orbitals or slight distortion can give a site a gradient or an asymmetry that the structure's symmetry forbids. Where it makes a site's atoms differ, the largest is given. An NQR line leaves out the hyperfine field of that order, which would split it."], "caution": "The crystal's structure or ground state is in some doubt; see the notes after the results.", "structure": {"cell": {"a": 8.882}, "sites": [["Sc", "24e", 0.2506, 0, 0], ["Zn", "8c", 0.25, 0.25, 0.25], ["C", "4a", 0, 0, 0], ["N", "4b", 0.5, 0.5, 0.5]], "relaxed_in": "r²SCAN", "starting_structure": "a calculated one from the Alexandria database"}, "values": {"sites": {"Sc": {"Vzz_1e21_V_per_m2": -8.84, "asymmetry": 0.0, "Vzz_axis": "along ⟨100⟩ (along its bonds to C and N)", "isotope": "45Sc", "quadrupole_coupling_size_MHz": 47.0, "highest_NQR_line_MHz": 10.1}, "Zn": {"Vzz_1e21_V_per_m2": 0.0}, "C": {"Vzz_1e21_V_per_m2": 0.0}, "N": {"Vzz_1e21_V_per_m2": 0.0}}}, "ground_state": {"method": "r²SCAN", "program": "dft", "energy_above_hull_meV_per_atom": 13, "magnetic_order": "ferromagnetic", "kind_of_order_is_decided_in_this_method": false}, "notes_on_the_results": {"notes": ["Among the atoms of Sc, Vzz lies along 3 different directions.", "The remaining notes are on the crystal's structure and ground state.", "The magnetic order is undecided, since the lowest states are too close to rank with confidence. DFT often gives a metal weak moments that the real one lacks, so this one's may not be real."]}, "run_times": {"this_property": ["r²SCAN single point with electric field gradients, 2 runs (10 atoms, spin-polarised): 12 s (10×10×10 k-mesh) and 21 s (13×13×13 k-mesh) on 16 vCPUs (AMD EPYC)."]}}